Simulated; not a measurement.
{"formula": "YAsO4", "space_group": "I4_1/amd", "property": "the band gap in LAK, TASK, mTASK or HLE17, semilocal stand-ins for a hybrid", "method": {"name": "a meta-GGA made for gaps, starting from the crystal as relaxed in r²SCAN", "program": "VASP 6.6.1", "settings": {"functional": "mTASK"}, "run_in": "mTASK", "in_general": "Each meta-GGA is self-consistent on the ground state's structure and magnetic order, without spin–orbit coupling. Against measured gaps, our mean signed errors for s–p semiconductors and for insulators over 4.5 eV were: TASK +0.1 and −0.5 eV, mTASK +0.4 and +0.5, LAK −0.2 and −2.4, HLE17 −0.3 and −1.7, and r²SCAN −0.6 and −2.5. All were low for oxides with empty d shells, and TASK averaged −0.7 in oxides and fluorides. VASP gives the levels, and our own scripts find the band edges. Any check in GPAW calls Libxc through a wrapper of our own for LAK and HLE17, and makes some of its PAW files afresh."}, "structure": {"origin_choice": 2, "cell": {"a": 7.067, "c": 6.297}, "sites": [["Y", "4a", 0, 0.75, 0.125], ["As", "4b", 0, 0.25, 0.375], ["O", "16h", 0, 0.0686, 0.2008]], "relaxed_in": "r²SCAN", "starting_structure": "a calculated one from the Materials Project"}, "values": {"band_gap_in_mTASK_in_eV": 6.47, "excess_of_the_least_direct_gap_over_the_band_gap_in_mTASK_in_eV": 0}, "notes_on_the_results": {"notes": ["Band gap in mTASK, by VASP, on the structure that r²SCAN gave: 6.47 eV, direct, at Γ.", "Band gap in r²SCAN itself, by our DFT code in the ground state: 4.87 eV, direct, at Γ."]}, "run_times": {"this_calculation": ["VASP, mTASK ground state and band-edge search (12 atoms, 4×4×4 k-mesh): 2.5 min on 16 vCPUs (AMD EPYC)."]}}